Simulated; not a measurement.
{"formula": "TaMn4Pt", "space_group": "F-43m", "property": "magnetic moments under pressure", "method": {"name": "r²SCAN, from cells of slightly less and more volume with the shape and atoms relaxed, at 0 K", "program": "dft", "known_error": "In our tests of r²SCAN on three strongly magnetic metals, the net moment's fall with pressure was within 12% of the measured one in two of them, but three times too small in YFe₂, and in 29 crystals whose d ln m/d ln V was 1 or more, another meta-GGA found no magnetic order in half, and typically differed by a factor of two in the rest."}, "notes": ["r²SCAN can give V, Cr or Mn moments that are too large, or that the real metal lacks, and may then make it far too soft. In one test, on ten metals in which a third or more of the atoms were of those elements and had at least 1 μB, three bulk moduli were 24 to 43% below the measured ones, and the rest within 18%.", "The values leave out spin–orbit coupling.", "The remaining notes are on the crystal's structure and ground state.", "r²SCAN can give a metal moments that are too large, or that the real one lacks, and can choose the wrong order."], "caution": "Some of these results are doubtful; see the notes after them.", "structure": {"cell": {"a": 6.901}, "sites": [["Ta", "4a", 0, 0, 0], ["Mn", "16e", 0.6235, 0.6235, 0.6235], ["Pt", "4c", 0.25, 0.25, 0.25]], "relaxed_in": "r²SCAN", "starting_structure": "a calculated one from the Alexandria database"}, "values": {"log_moment_slope_with_log_volume": 1.94, "hydrostatic_bulk_modulus_GPa": 118}, "ground_state": {"method": "r²SCAN", "program": "dft", "energy_above_hull_meV_per_atom": 220, "magnetic_order": "antiferromagnetic"}, "notes_on_the_results": {"notes": ["With 2% less and more volume (steps of 0.02 in ln V), and the shape and atoms relaxed, in the same magnetic order, the pressure changes by +2.57 and −2.15 GPa, which is a bulk modulus of 118 GPa.", "The integral of the spin density's size, which is 2.08 μB per atom, changes by −3.85% when squeezed and by +3.89% when stretched, so d ln m/d ln V is 1.94.", "Its elastic constants didn't settle whether the structure is mechanically stable, and these results are for it with its symmetry kept.", "The remaining notes are on the crystal's structure and ground state.", "In its magnetic order, a distortion strains the crystal by up to 0.8% and shifts atoms by up to 0.04 Å, which is averaged out in the structure that is given."]}, "run_times": {"this_property": ["r²SCAN relaxation in a fixed cell, 7 runs (12 atoms, 490 k-points, spin-polarised): from 36 s to 78 s (both of those: 3 steps) on 16 vCPUs (Intel Xeon), summing to 6.4 min."]}}